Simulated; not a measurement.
{"material": "Sr₀.₅Pb₀.₅HfO₃/KSbO₃ on PbSnO₃(001)", "family": "junctions of perovskite oxides", "design": {"substrate": "PbSnO3", "face": "001", "first": "Sr0.5Pb0.5HfO3", "second": "KSbO3"}, "method": "PAW at 520 eV. Each layer is relaxed in r²SCAN as a strained bulk crystal. Its band edges are those of a dielectric-dependent hybrid, which is PBE0 with its share of exact exchange set once to the inverse of the layer's electronic permittivity in r²SCAN. r²SCAN adds the shifts from a finer k-mesh and from spin–orbit coupling. The potentials at the atoms of an r²SCAN superlattice line up the two layers, whose middles are held while the interfaces relax, and the barriers are the mean of its two interfaces'.", "check_against_measurements": {"summary": "The barrier for holes was compared with five measured junctions (Schafranek et al., 2011; Treske et al., 2015; Baniecki et al., 2017; Kim et al., 2019; Hoffmann et al., 2026), which are too few for a verdict. Two of the five are photoemission values that their authors think 0.3 and 0.4 eV too small, and two more junctions were left out since laboratories disagree. Its mean error was 0.58 eV in a value, more than the measured values' mean size of 0.34 eV, and 0.43 eV in a change between two junctions, which beats predicting no change (0.73 eV) only through one of the five. Two barriers calculated as 1.1 eV were measured as 0.16 and 0.30 eV, and one calculated as −0.54 eV as 0.15 eV. HSE06, which hadn't been chosen beforehand, did better on the same five, with 0.37 eV in a value and 0.16 eV in a change. The barrier for electrons did worse than predicting no change, with a mean error of 1.2 eV on six junctions, whose values were derived from valence offsets and gaps, or from tunnelling fits that their authors call underestimates (Kim et al., 2017 and 2019; Cho et al., 2021). Alloys and the gaps are unchecked.", "properties": {"barrier for holes": {"bar": "missed, with too few cases, an error in a change of 0.43 eV, against a bar of 0.35 and 0.73 for predicting no change, and an error in a value of 0.58 eV, against a bar of 0.17", "least_change_taken_as_resolved": "0.75 eV"}}, "failed": {"barrier for electrons": "an error in a change of 0.83 eV, against a bar of 0.13 and 0.27 for predicting no change"}}, "no_result": "A layer has next to no gap in r²SCAN, so it has no permittivity to set the hybrid by.", "run_times": ["r²SCAN relaxation of a strained layer in the DFT code, 4 runs (20 atoms): 17 to 134 s each on 16 vCPUs (AMD EPYC, Intel Xeon).", "r²SCAN bands and permittivity of a strained layer in the DFT code (20 atoms): 96 s on 16 vCPUs (AMD EPYC).", "r²SCAN bands and permittivity of a strained layer in the DFT code, with no result: 15 s on 16 vCPUs (Intel Xeon).", "r²SCAN relaxation of the superlattice (120 atoms): 495 s on 16 vCPUs (Intel Xeon)."]}